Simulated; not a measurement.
{"formula": "Nd3Bi7", "space_group": "Immm", "property": "electric field gradients and quadrupole couplings", "method": {"name": "r²SCAN+rVV10", "program": "our DFT code", "known_error": "In our tests on 74 crystals, 83 quadrupole couplings of various elements lay typically 10% from the measured ones, and within 25% four times in five, though small ones can be far off."}, "notes": ["The gradients are for atoms at rest. Vzz is the tensor's principal value of largest size. A coupling is the size of eQVzz/h, for the isotope's tabulated quadrupole moment Q (Stone, IAEA, INDC(NDS)-0833, 2021, and for Bi arXiv:2503.19488). A site's number counts its element's sites in the structure's order. The gradients are calculated with harder PAW data than usual, which can change the gradients at elements other than Bi by about a tenth.", "Spin–orbit coupling is left out, which can move the gradients at and beside Bi. In our tests it moved some heavy elements' by next to nothing, and Bi's in Bi₂Se₃ by over half.", "In our tests on five metals of lanthanides with 4f in the core, each relaxed in both codes, our DFT code's and VASP's gradients at atoms other than the lanthanide and Pt differed by up to a quarter, and small ones and their asymmetries by more.", "Any hyperfine field from the 4f moments of Nd is left out.", "The remaining notes are on the crystal's structure and ground state.", "Nd is calculated as trivalent, with its 4f electrons held in the core, so their moment and levels are left out. Its PAW file is pslibrary's, regenerated with an added f projector that was set by agreement with VASP.", "The ground state's values with spin–orbit coupling are our DFT code's without it, plus the changes that VASP finds in r²SCAN, since our DFT code can't add it with our PAW files that hold 4f electrons in the core."], "caution": "Some of these results are doubtful; see the notes after them.", "values": {"sites": {"Nd1": {"Vzz_1e21_V_per_m2": null}, "Nd2": {"Vzz_1e21_V_per_m2": null}, "Bi1": {"Vzz_1e21_V_per_m2": -82.0, "asymmetry": 0.11, "Vzz_axis": "along c (towards a neighbouring Nd)", "isotope": "209Bi", "quadrupole_coupling_size_MHz": 836, "highest_NQR_line_MHz": 139}, "Bi2": {"Vzz_1e21_V_per_m2": -104, "asymmetry": 0.19, "Vzz_axis": "along c", "isotope": "209Bi", "quadrupole_coupling_size_MHz": 1059, "highest_NQR_line_MHz": 176}, "Bi3": {"Vzz_1e21_V_per_m2": 86.4, "asymmetry": 0.78, "Vzz_axis": "along b", "isotope": "209Bi", "quadrupole_coupling_size_MHz": 882, "highest_NQR_line_MHz": 139}, "Bi4": {"Vzz_1e21_V_per_m2": 7.67, "asymmetry": 0.63, "Vzz_axis": "along b", "isotope": "209Bi", "quadrupole_coupling_size_MHz": 78.3, "highest_NQR_line_MHz": 12.6}, "Bi5": {"Vzz_1e21_V_per_m2": -91.0, "asymmetry": 0.22, "Vzz_axis": "at 88° to its shortest bond (to Bi)", "isotope": "209Bi", "quadrupole_coupling_size_MHz": 929, "highest_NQR_line_MHz": 154}, "Bi6": {"Vzz_1e21_V_per_m2": -81.4, "asymmetry": 0.33, "Vzz_axis": "at 87° to its shortest bond (to Bi)", "isotope": "209Bi", "quadrupole_coupling_size_MHz": 831, "highest_NQR_line_MHz": 137}}}, "structure": {"cell": {"a": 4.312, "b": 15.402, "c": 19.139}, "sites": [["Nd", "4i", 0, 0, 0.172], ["Nd", "8l", 0, 0.1375, 0.3676], ["Bi", "2a", 0, 0, 0], ["Bi", "2c", 0.5, 0.5, 0], ["Bi", "4g", 0, 0.3413, 0], ["Bi", "4j", 0.5, 0, 0.2998], ["Bi", "8l", 0, 0.2121, 0.1967], ["Bi", "8l", 0, 0.3587, 0.4136]], "relaxed_in": "r²SCAN+rVV10", "starting_structure": "a calculated one from the Open Quantum Materials Database"}, "ground_state": {"method": "r²SCAN+rVV10", "program": "our DFT code", "energy_above_hull_meV_per_atom": 18, "magnetic_order_without_4f_moments": "none"}, "notes_on_the_results": {"notes": ["In 10²¹ V/m², Vzz comes out as −0.34 (asymmetry 0.47) at Nd1 and +1.74 (asymmetry 1.00) at Nd2. That isn't given as a value, since the 4f electrons are frozen as a round shell, which leaves out their own gradient.", "By Löwdin's projections, Bi2's p orbital along the axis of Vzz holds 1.37 electrons, and the two across it 0.96 each on average; Bi3's p orbital along the axis of Vzz holds 0.94 electrons, and the two across it 1.25 each on average; Bi5's p orbital along the axis of Vzz holds 1.37 electrons, and the two across it 0.98 each on average. These counts move charge from anions to cations, so they compare only between sites with like neighbours, and to about 0.03 electron. In our tests such counts followed large changes of a gradient, but not always those of about 10%.", "Where the asymmetry is near 1, Vzz's sign and axis say little."]}, "run_times": {"this_property": ["Our DFT code, r²SCAN+rVV10 single point with electric field gradients, 2 runs (20 atoms, 800 eV cutoff): 91 s (160 k-points) and 2.3 min (375 k-points) on 16 vCPUs (AMD EPYC).", "Our DFT code, r²SCAN+rVV10 single point (20 atoms, 160 k-points): 46 s on 16 vCPUs (AMD EPYC).", "Together these used 74 vCPU-minutes."]}}